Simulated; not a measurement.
{"formula": "BiGaO3", "space_group": "Pcca", "property": "pair of antisites", "of": {"defect": "Bi and Ga on each other's sites", "charge": 0}, "method": {"name": "r²SCAN supercell, relaxed in a fixed cell", "program": "dft", "known_error": "It wasn't checked against measurement; in seven tests a larger cell changed it by up to 0.34 eV, and may change it by more where the two atoms aren't neighbours or leave their sites."}, "notes": ["Two nearby atoms of unlike elements, from among Bi and Ga, were exchanged in a supercell of 80 atoms that repeats every 10.9 Å, and all atoms were relaxed in the fixed cell.", "Only the neutral defect was calculated, though in a crystal with a gap a charged one may cost less.", "The values leave out spin–orbit coupling.", "The remaining notes are on the crystal's structure and ground state.", "The measured crystal that matches it was made under high pressure, and may be only metastable at normal pressure.", "With spin–orbit coupling a gap in r²SCAN is usually too narrow, so it needn't be nearer the real one than the gap without."], "caution": "The crystal's structure or ground state is in some doubt; see the notes after the results.", "values": {"energy_to_exchange_two_nearby_atoms_eV": 1.79}, "structure": {"cell": {"a": 5.433, "b": 5.14, "c": 9.969}, "sites": [["Bi", "4d", 0.25, 0, 0.1106], ["Ga", "4e", 0.25, 0.5, 0.3573], ["O", "4c", 0, 0.3624, 0.25], ["O", "8f", 0.0973, 0.2311, 0.9479]], "relaxed_in": "r²SCAN", "starting_structure": "a measured one from the Crystallography Open Database"}, "ground_state": {"method": "r²SCAN", "program": "dft", "energy_above_hull_meV_per_atom": 16, "magnetic_order": "none"}, "notes_on_the_results": {"notes": ["The cheapest pair is Bi–Ga (3.75 Å), whose exchange takes 1.79 eV.", "The mean distance to the atoms that were nearest to each site goes from 2.24 to 1.87 Å with Ga on Bi's site (4 O) and from 1.86 to 2.23 Å with Bi on Ga's site (4 O, which end at 2.13 to 2.40 Å). The distances that shorten by 0.4 Å or more, to under 3.6 Å, are 2 Ga–O from 2.30 to 1.85 Å, 1 Bi–O from 2.69 to 2.25 Å, 1 Ga–O from 3.84 to 2.28 Å, 1 Bi–O from 3.04 to 2.61 Å, 1 Bi–O from 3.66 to 2.63 Å, 1 Bi–Ga from 3.93 to 3.47 Å and 5 more, which may include new bonds. One O atom moves by 1.8 Å.", "The crystal's gap in r²SCAN is 2.40 eV, and the swap leaves no level deep in it, and no free electrons or holes.", "A learned potential (PET-OMat) gave DFT its first guesses, and found no other low minimum by pushing the atoms around this pair, leaving aside any in which it goes back. Also relaxed: Bi–Ga (3.56 Å), 0.43 eV higher; Bi–Ga (3.60 Å), 0.47 eV higher.", "The remaining notes are on the crystal's structure and ground state.", "Only estimates put some other structures of this formula higher, so one may still be lower. They rest partly on a stored DFT result in the DFT code's r²SCAN+rVV10, shifted by a fit to the scale of the DFT code's r²SCAN, and partly on a structure that a learned potential relaxed, and DFT didn't.", "Without spin–orbit coupling, a wide gap in r²SCAN of an oxide of Bi is typically within about 10% of the measured edge of absorption."]}, "run_times": {"this_property": ["The learned potential PET-OMat, relaxations of a supercell with an antisite pair (80 atoms, 3 defect positions): 2.0 min on 16 vCPUs (AMD EPYC).", "r²SCAN relaxation in a fixed cell, 5 runs (80 atoms, 9 k-points): from 42 s (6 steps) to 75 s (8 steps) on 16 vCPUs (AMD EPYC), summing to 5.0 min.", "r²SCAN single point, 9 runs (80 atoms): from 49 s (9 k-points, spin-polarised) to 83 s (3×3×3 k-mesh) on 16 vCPUs (AMD EPYC), summing to 8.9 min.", "r²SCAN single point, 2 runs (20 atoms): 10 s (36 k-points) and 18 s (108 k-points) on 4 vCPUs (AMD EPYC).", "Together these used 4.3 vCPU-hours.", "Its runs, timed or not, include those on the perfect crystal."]}}